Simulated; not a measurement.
{"formula": "Ni9Ge2As", "space_group": "P4/mmm", "property": "plasma frequency and Fermi velocity", "method": {"name": "r²SCAN", "program": "The DFT code and BoltzTraP2 26.3.1", "known_error": "In our tests on 28 metals, its plasma frequencies missed the measured ones by 13% in the median and were mostly too high, most of all in the magnets Fe and FeSn, at 1.7 and 2.6 times the measured."}, "notes": ["BoltzTraP2 interpolated the bands from 355 irreducible k-points. The sums over the Fermi surface are at 300 K, without spin–orbit coupling. The plasma frequency is Drude's, unscreened. All electrons are taken to have one mean free path λ, which isn't calculated. Correlations that make electrons heavier are left out."], "values": {"plasma_frequency_eV": 2.42, "rms_fermi_velocity_1e5_m_per_s": 2.65, "resistivity_times_mean_free_path_1e-16_ohm_m2": 23.5, "lowest_plasma_frequency_eV": 2.09, "highest_plasma_frequency_eV": 2.57, "resistivity_times_mean_free_path_along_best_axis_1e-16_ohm_m2": 21.0, "resistivity_times_mean_free_path_along_worst_axis_1e-16_ohm_m2": 30.6}, "structure": {"cell": {"a": 3.537, "c": 10.616}, "sites": [["Ni", "1a", 0, 0, 0], ["Ni", "2e", 0, 0.5, 0.5], ["Ni", "2g", 0, 0, 0.3327], ["Ni", "4i", 0, 0.5, 0.1668], ["Ge", "2h", 0.5, 0.5, 0.3352], ["As", "1c", 0.5, 0.5, 0]], "relaxed_in": "r²SCAN", "starting_structure": "a calculated one from the Alexandria database"}, "ground_state": {"method": "r²SCAN", "program": "dft", "energy_above_hull_meV_per_atom": 20, "magnetic_order": "none"}, "notes_on_the_results": {"notes": ["The plasma frequency is 2.57 eV in the ab plane and 2.09 along c, with a root mean square of 2.42. On their own k-mesh, these sums have 0.35 states per eV and atom at the Fermi level.", "The resistivity times λ is 21.0 × 10⁻¹⁶ Ω m² in the ab plane and 30.6 along c, with a harmonic mean of 23.5."]}, "run_times": {"this_property": ["r²SCAN single point with band energies (12 atoms, 324 k-points, bands at 60 k-points): 19 s on 4 vCPUs (AMD EPYC).", "r²SCAN single point with band energies, 4 runs (12 atoms, 324 k-points): from 10 s (bands at 164 k-points) to 18 s (bands at 320 k-points) on 16 vCPUs (AMD EPYC), summing to 56 s.", "BoltzTraP2, band interpolation and Boltzmann transport, 3 runs (12 atoms, 10 bands): from 4 s (60 irreducible k-points) to 6 s (355 irreducible k-points) on 4 vCPUs (AMD EPYC), summing to 14 s.", "Together these used 17 vCPU-minutes."]}}